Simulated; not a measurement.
{"formula": "Ba5TaN4F2", "space_group": "Amm2", "property": "electric field gradients and quadrupole couplings", "method": {"name": "r²SCAN", "program": "dft", "known_error": "In our tests on 74 crystals, none a known magnet or with a U, 83 quadrupole couplings lay typically 10% from the measured ones, but small ones can be far off, and in four salts with nearly degenerate d orbitals Fe's Mössbauer splittings were mostly 1.6 to 3 times too large."}, "notes": ["The gradients are for atoms at rest. Vzz is the tensor's principal value of largest size. A coupling is the size of eQVzz/h, for the isotope's tabulated quadrupole moment Q (Stone, IAEA, INDC(NDS)-0833, 2021). A site's number counts its element's sites in the structure's order.", "Spin–orbit coupling is left out, which can move the gradients at and beside Ta. In our tests it moved some heavy elements' by next to nothing, and Bi's in Bi₂Se₃ by over half.", "The gradients are those of the magnetic state, whose order, uneven filling of the orbitals or slight distortion can give a site a gradient or an asymmetry that the structure's symmetry forbids. Where it makes a site's atoms differ, the largest is given. An NQR line leaves out the hyperfine field of that order, which would split it.", "The remaining notes are on the crystal's structure and ground state.", "r²SCAN can choose the wrong magnetic order, or give one to a crystal that really has none."], "caution": "Some of these results are doubtful; see the notes after them.", "structure": {"cell": {"a": 7.868, "b": 10.44, "c": 6.377}, "sites": [["Ba", "2a", 0, 0, 0], ["Ba", "8f", 0.2746, 0.1765, 0.4835], ["Ta", "2b", 0.5, 0, 0.9932], ["N", "4c", 0.2984, 0, 0.1743], ["N", "4e", 0.5, 0.1542, 0.8146], ["F", "4d", 0, 0.2359, 0.7625]], "relaxed_in": "r²SCAN", "starting_structure": "a calculated one from the Alexandria database"}, "values": {"sites": {"Ba1": {"Vzz_1e21_V_per_m2": -18.5, "asymmetry": 0.63, "isotope": "137Ba", "quadrupole_coupling_size_MHz": 106, "highest_NQR_line_MHz": 56.2}, "Ba2": {"Vzz_1e21_V_per_m2": -11.7, "asymmetry": 0.75, "isotope": "137Ba", "quadrupole_coupling_size_MHz": 66.6, "highest_NQR_line_MHz": 36.3}, "Ta": {"Vzz_1e21_V_per_m2": 0.59, "asymmetry": 0.82, "isotope": "181Ta", "quadrupole_coupling_size_MHz": 45.0, "highest_NQR_line_MHz": 8.95}, "N1": {"Vzz_1e21_V_per_m2": 2.08, "asymmetry": 0.97, "Vzz_axis": "along b", "isotope": "14N", "quadrupole_coupling_size_MHz": 1.03, "highest_NQR_line_MHz": 1.02}, "N2": {"Vzz_1e21_V_per_m2": -1.51, "asymmetry": 0.45, "Vzz_axis": "at 22° to its shortest bond (to Ta)", "isotope": "14N", "quadrupole_coupling_size_MHz": 0.747, "highest_NQR_line_MHz": 0.645}, "F": {"Vzz_1e21_V_per_m2": -1.55, "asymmetry": 0.38}}}, "ground_state": {"method": "r²SCAN", "program": "dft", "energy_above_hull_meV_per_atom": 60, "magnetic_order": "ferromagnetic", "kind_of_order_is_decided_in_this_method": false}, "notes_on_the_results": {"notes": ["By Löwdin's projections, N1's p orbital along the axis of Vzz holds 1.37 electrons, and the two across it 1.41 each on average; N2's p orbital along the axis of Vzz holds 1.41 electrons, and the two across it 1.39 each on average. These counts move charge from anions to cations, so they compare only between sites with like neighbours, and to about 0.03 electron. In our tests an imbalance of under 0.2 electron followed the gradient poorly.", "Where the asymmetry is near 1, Vzz's sign and axis say little.", "The remaining notes are on the crystal's structure and ground state.", "The magnetic order is undecided, since a rougher run with opposed spins, which are slight within the atomic spheres, ended near or below parallel spins and wasn't followed up.", "In r²SCAN, a gap as narrow as this crystal's is often half the real one, or less."]}, "run_times": {"this_property": ["r²SCAN single point with electric field gradients (12 atoms, 144 k-points, spin-polarised): 76 s on 4 vCPUs (AMD EPYC).", "r²SCAN single point (12 atoms, 144 k-points, spin-polarised): 96 s on 4 vCPUs (AMD EPYC).", "Together these used 11 vCPU-minutes."]}}